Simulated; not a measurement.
{"formula": "Eu2ZnCoO2Se2", "space_group": "P3m1", "property": "relaxed structure and formation energy", "method": {"name": "r²SCAN", "program": "dft", "known_error": "On magnetic metals in our tests, it missed measured formation enthalpies by 0.08 eV per atom and volumes by 2% on average. Its competing phases and elements may have used any of our builds. Put on one zero, their energies agreed within 0.13 meV per atom in nine of ten, but about one magnetic run in fifty ended in another state."}, "notes": ["A learned potential took the relaxation's first steps, and DFT finished it. No distortion of lower symmetry was looked for, except any that an order of spins or orbitals brings, so the crystal may be unstable against one.", "The hull is built from a list of measured and predicted phases of these elements, in the same method. Most of those were relaxed by a learned potential and then loosely by DFT, which in a few left the potential's cell as it was.", "In our tests the cohesive energies of 22 transition metals missed by 0.4 eV per atom on average, and a compound carries its elements' errors in proportion.", "A label such as Eu1 counts that element's sites, in the structure's order.", "Our list of phases has no other structure of this formula, so none was compared.", "r²SCAN can make the volume of a compound of divalent Eu 5% too small.", "r²SCAN can give a metal moments that are too large, or that the real one lacks, and can choose the wrong order.", "r²SCAN puts the magnetic metals Cr, Fe and Co too low in energy beside many of their compounds, so this crystal's energy above the hull may be too high."], "caution": "Some of these results are doubtful; see the notes after them.", "values": {"formation_energy_eV_per_atom": -1.929, "energy_above_hull_meV_per_atom": 37, "cohesive_energy_eV_per_atom": 4.59, "band_gap_eV": 0.0, "states_at_fermi_level_per_eV_per_atom": 0.43, "unenhanced_sommerfeld_coefficient_mJ_per_K2_per_mol_of_atoms": 1.02, "density_g_per_cm3": 6.66, "volume_Å3_per_atom": 19.25, "magnetic_order": "ferrimagnetic", "kind_of_order_is_decided_in_this_method": false, "net_moment_μB_per_formula_unit": 11.0, "dimensions_of_bonding": 3, "is_polar": true, "nearest_neighbours_Å": {"Co–O": 1.89, "Zn–O": 1.9, "Eu–O": 2.34, "Co–Se": 2.44, "Zn–Se": 2.48}, "neighbours": {"Eu1": "3 O at 2.34 Å, 4 Se (1 at 3.22 and 3 at 3.30 Å) and 3 Co at 3.30 Å", "Eu2": "3 O at 2.41 Å and 3 Se at 3.12 Å [EuO₃Se₃ octahedron, angles 79 to 111°; 1 more Se at 3.61 Å]", "Zn": "1 O at 1.90 Å and 3 Se at 2.48 Å [ZnOSe₃ tetrahedron, angles 106 to 112°]", "Co": "1 O at 1.89 Å and 3 Se at 2.44 Å [CoOSe₃ tetrahedron]", "O1": "1 Co at 1.89 Å and 3 Eu at 2.34 Å", "O2": "1 Zn at 1.90 Å and 3 Eu at 2.41 Å", "Se1": "3 Co at 2.44 Å and 4 Eu (3 at 3.12 and 1 at 3.22 Å)", "Se2": "3 Zn at 2.48 Å and 3 Eu at 3.30 Å"}, "shortest_distances_of_other_pairs_Å": {"Eu–Zn": 3.51, "Eu–Eu": 3.96, "Zn–Zn": 3.96, "Co–Co": 3.96}, "lowest_mixture_of_other_formulas": [{"formula": "Eu3O3Se", "space_group": "C2/m", "share_of_atoms": 0.583, "formation_energy_eV_per_atom": -2.963, "structure_is_by_analogy": true}, {"formula": "ZnSe", "space_group": "F-43m", "share_of_atoms": 0.25, "formation_energy_eV_per_atom": -0.851, "structure_is_from": "the Materials Project"}, {"formula": "CoSe", "space_group": "F-43m", "share_of_atoms": 0.083, "formation_energy_eV_per_atom": -0.304, "structure_is_by_analogy": true}, {"formula": "Co", "share_of_atoms": 0.083}], "energy_above_that_mixture_meV_per_atom": 37}, "structure": {"cell": {"a": 3.963, "c": 11.326}, "sites": [["Eu", "1a", 0, 0, 0], ["Eu", "1b", "1/3", "2/3", 0.4717], ["Zn", "1c", "2/3", "1/3", 0.7065], ["Co", "1c", "2/3", "1/3", 0.2097], ["O", "1c", "2/3", "1/3", 0.0428], ["O", "1c", "2/3", "1/3", 0.5389], ["Se", "1a", 0, 0, 0.2843], ["Se", "1b", "1/3", "2/3", 0.79]], "relaxed_in": "r²SCAN", "before_relaxation": {"source": "a calculated one from the Open Quantum Materials Database", "space_group": "P3m1", "cell": {"a": 3.949, "c": 11.41}, "sites": [["Eu", "1a", 0, 0, 0], ["Eu", "1b", "1/3", "2/3", 0.4957], ["Zn", "1c", "2/3", "1/3", 0.7153], ["Co", "1c", "2/3", "1/3", 0.2158], ["O", "1c", "2/3", "1/3", 0.0517], ["O", "1c", "2/3", "1/3", 0.5482], ["Se", "1a", 0, 0, 0.2957], ["Se", "1b", "1/3", "2/3", 0.8012]]}}, "notes_on_the_results": {"notes": ["The states at the Fermi level are averaged over about 0.1 eV. Its bands overlap so little that this average may be what gives it most of them, so they and the Sommerfeld coefficient are only rough.", "Through its 3 O and 4 Se, Eu1 shares edges with 6 Eu, 3 Zn and 3 Co, and corners with 3 Eu and 3 Zn. Through its 3 O and 3 Se, Eu2 shares edges with 6 Eu and 3 Co, and corners with 3 Eu (Eu–Se–Eu 133°), 3 Zn and 3 Co. Through its 1 O and 3 Se, Zn shares edges with 3 Eu, and corners with 6 Eu and 6 Zn (Zn–Se–Zn 106°). Through its 1 O and 3 Se, Co shares edges with 6 Eu, and corners with 3 Eu and 6 Co (Co–Se–Co 109°).", "The formation energy is relative to distorted bcc Eu (antiferromagnetic in r²SCAN), hcp Zn, ferromagnetic fcc Co (lower in r²SCAN than its usual form), O₂ molecules and trigonal Se.", "The magnetic order is undecided, since the lowest states are too close to rank with confidence.", "Any gap is under 0.05 eV, as the valence and conduction bands touch or nearly do. They are at most 0.01 eV apart. r²SCAN puts europium's filled 4f states too high, which often closes a gap, and then makes its magnetic order unreliable. In that functional the crystal's electrons nearly fill whole bands, so the real one may well be a semiconductor."]}, "run_times": {"relaxation_and_ground_state": ["The learned potential PET-OMat, first guess at the structure, which DFT may not use (8 atoms): 10 s on 4 vCPUs (AMD EPYC).", "r²SCAN single point, 12 runs (8 atoms, spin-polarised): from 16 s to 53 s (both of those: 144 k-points, light settings) on 4 vCPUs (Intel Xeon), summing to 6.2 min.", "r²SCAN single point, 15 runs (spin-polarised): from 13 s (16 atoms, 144 k-points, light settings) to 63 s (16 atoms, 441 k-points) on 16 vCPUs (Intel Xeon), summing to 6.2 min.", "r²SCAN relaxation, 6 runs (spin-polarised): from 14 s (8 atoms, 400 k-points, 6 steps) to 2.1 min (8 atoms, 600 k-points, 5 steps) on 16 vCPUs, summing to 6.0 min.", "r²SCAN single point with band energies, 2 runs (8 atoms, 882 k-points, spin-polarised): 30 s (bands at 4 k-points) and 56 s (bands at 207 k-points) on 16 vCPUs (Intel Xeon).", "Together these used 4.0 vCPU-hours."]}}